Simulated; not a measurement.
{"material": "I4₁md NbP(001) on P6₃/mmc AuSn(10-11)", "family": "joints between two conductors", "design": {"substrate": "AuSn", "film": "NbP", "fit": 1}, "method": "One abrupt interface between two stoichiometric slabs in vacuum, at 0 K, with the film strained to the substrate. Indices are on the axes of each space group's standard setting. Each crystal was relaxed beforehand in r²SCAN+rVV10 in VASP. The learned potential PET-MAD ranked its faces and endings, and with D3 chose the arrangement, and but for magnetic metals and some other magnets set the film's thinning and inner displacements and each slab's far face, which DFT holds as they are. On earlier builds of our DFT code (PAW, 480 eV, dipole correction), r²SCAN+rVV10 first relaxed up to 6 Å on each side of the interface, and the same atoms of each slab alone, for up to three pairs of endings. The reported pair is the one that then had the highest work of separation less the cost of its two cuts, which is the potential's less what the bare slabs gain in DFT. The (001) of NbP is cut with its metal outermost. Wherever its bare slab's outer plane isn't yet wholly of P, the method starts that slab again with its outer bilayer slid and turned over, so that each Nb lies over an atom of P in the next bilayer, and each P over one of Nb. The film is then joined to the substrate again. PET-MAD, with D3, tries 48 placings of the two relaxed slabs as rigid bodies, and r²SCAN+rVV10 relaxes the best. That cell ends 0.49 J/m² above the first, so the first is reported. In the reported joined cell, NbP's outer plane is still wholly of Nb. The other bare slab is the search's own, and may not be its lowest.", "check_against_measurements": {"summary": "The works were compared with published values for 30 pairs. The 6 pairs of solid elements, whose values rest on estimated surface energies, were 0.27 J/m² off (root mean square), but the 24 of a metal on a carbide, nitride or boride, mostly measured as liquid drops and then raised by 28% (the median by which the solid metals' calculated surface energies exceed their liquids' measured surface tensions), were 1.3 J/m² too high on average, and their differences hardly beat predicting none (1.15 against 1.26 J/m²). The work functions of 41 faces, nearly all of elements, were 0.31 eV off, and 0.11 eV too low on average. Works between other compounds, and the distance, are unchecked. About a fifth of the library was added after this comparison: most of its magnets, ordered alloys and semimetals, every crystal of over 24 atoms, and those with Pr, Nd or a noble gas.", "properties": {"work of separation": {"bar": "missed, with an error in a change of 1.18 J/m², against a bar of 0.45 and 1.44 for predicting no change", "least_change_taken_as_resolved": "1.45 J/m²"}, "contact potential": {"bar": "missed, with an error in a change of 0.41 eV, against a bar of 0.30 and 0.82 for predicting no change", "least_change_taken_as_resolved": "0.45 eV"}}}, "warnings": ["Nothing tests how far the two crystals would react in time, or whether this interface could be grown. Other faces, endings or oxygen contents can give very different values."], "caution": "Some of these results are doubtful; see the notes after them.", "substrate": {"formula": "AuSn", "space_group": "P6_3/mmc", "lattice_lengths_A": [4.334, 4.334, 5.586], "face": "(10-11)", "cells_in_the_ending": 1, "outer_planes_before_relaxing": "Au, AuSn at 1.4 Å, Sn at 1.8 Å", "on_the_relaxed_bare_face": "each element's outermost atom lies at a depth of 0.0 Å for Au and 0.6 Å for Sn", "bare_work_function_eV": null}, "film": {"formula": "NbP", "space_group": "I4_1md", "lattice_lengths_A": [3.334, 3.334, 11.399], "face": "(001)", "cells_in_the_ending": 1, "outer_planes_before_relaxing": "Nb, P at 0.9 Å, Nb at 2.8 Å", "on_the_relaxed_bare_face": "each element's outermost atom lies at a depth of 0.0 Å for P and 0.9 Å for Nb", "note": "The lattice lengths are the unstrained crystal's, and the bare levels the strained film's.", "bare_work_function_eV": 4.57}, "fit": "8 cells of NbP(001) on 3 of AuSn(10-11), with [110] along [1-10-1], in 87.5 Å² and 128 atoms; the film is strained by +0.9% and −2.5% in the plane and +0.8% along its normal", "values": {"work_of_separation_J_per_m2": 1.66, "shortest_distance_across_A": 2.76, "contact_potential_eV": null}, "standard_errors": {"work_of_separation_J_per_m2": 0.02, "shortest_distance_across_A": 0.03, "contact_potential_eV": null}, "definitions": {"work_of_separation_J_per_m2": "The energy to part the interface into two relaxed slabs, with the film still strained.", "shortest_distance_across_A": "The shortest distance between an atom of the substrate and one of the film.", "contact_potential_eV": "The film's work function less the substrate's, on the bare faces that join.", "standard_errors": "Rough allowances for tied endings, a field in a slab, charge in r²SCAN's bands or a semimetal's gap on the k-mesh. They aren't statistical, and leave out the method's own error."}, "search": ["the learned potential PET-MAD, with D3's dispersion, relaxed 32 placings of 2 pairs of endings, and has a work of separation of 3.09 J/m² for this one, against its own bare slabs", "AuSn ends, before relaxing and in one cell of its face, in Au, AuSn at 1.4 Å, Sn at 1.8 Å", "NbP ends, before relaxing and in one cell of its face, in Nb, P at 0.9 Å, Nb at 2.8 Å"], "other_endings": null, "bonding": "shortest distance across 2.76 Å (P–Au, the film's atom first); contacts within 1.17 times their covalent radii and 0.7 Å of both atoms' shortest: P–Au 2.3 per nm² at 2.76 Å, Nb–Au 20.6 per nm² at 2.83–3.11 Å, Nb–Sn 10.3 per nm² at 3.01–3.54 Å", "structure": {"cell_A": [[-6.501, -6.73, 0.0], [6.501, -6.73, 0.0], [0.0, 0.0, 38.4]], "symbols": "Sn Au Sn Au Sn Au Sn Au Sn Au Sn Au Sn Au Sn Au Sn Au Sn Au Sn Au Sn Au Sn Au Sn Au Sn Au Sn Au Sn Au Sn Au Sn Au Sn Au Sn Au Sn Au Sn Au Sn Au P Nb P Nb P Nb P Nb P Nb P Nb P Nb P Nb P Nb P Nb P Nb P Nb P Nb P Nb P Nb P Nb P Nb P Nb P Nb P Nb P Nb P Nb P Nb P Nb P Nb P Nb P Nb P Nb P Nb P Nb P Nb P Nb P Nb P Nb P Nb P Nb P Nb P Nb P Nb P Nb", "substrate_atoms": 48, "positions_from_the_learned_potential_A": [[0.0, -5.44, 6.83], [-2.16, -3.55, 7.14], [0.01, -1.92, 7.21], [-2.17, -6.16, 8.56], [-2.16, -3.67, 9.94], [0.0, -1.83, 10.12], [4.34, -6.69, 10.33], [0.0, -4.19, 11.71], [-0.0, -1.66, 13.03], [-0.05, -6.59, 13.14], [-2.17, -4.47, 13.47], [4.33, -8.81, 14.95], [-0.31, -5.84, 15.75], [-2.17, -4.16, 17.37], [0.1, -2.89, 16.42], [-2.15, -7.18, 17.35], [4.34, -5.44, 6.83], [2.18, -3.55, 7.14], [-2.16, -8.65, 7.21], [2.17, -6.16, 8.56], [2.17, -3.67, 9.94], [-2.17, -8.56, 10.12], [-4.33, -6.69, 10.33], [-2.17, -10.92, 11.71], [-2.17, -8.44, 12.98], [4.34, -6.58, 13.25], [2.2, -4.8, 13.56], [-4.3, -8.99, 14.72], [4.33, -6.77, 16.89], [2.25, -4.73, 16.64], [-2.18, -9.74, 16.5], [1.14, -7.32, 17.41], [-4.33, -5.44, 6.83], [0.01, -10.28, 7.14], [2.18, -8.65, 7.21], [0.0, -12.89, 8.56], [0.0, -10.4, 9.94], [2.17, -8.56, 10.12], [0.0, -6.69, 10.33], [2.17, -10.92, 11.71], [2.18, -8.39, 13.03], [-4.27, -6.58, 13.15], [-0.03, -11.53, 13.57], [-0.04, -8.99, 14.72], [-4.02, -5.86, 15.77], [-0.1, -11.46, 16.64], [2.06, -9.62, 16.42], [-5.53, -7.31, 17.41], [-2.17, -4.08, 31.57], [2.71, -9.13, 30.67], [-2.17, -5.76, 28.72], [-3.79, -4.08, 27.73], [-0.55, -5.76, 25.85], [-2.17, -4.08, 24.89], [-0.55, -4.08, 22.98], [-2.18, -2.39, 22.04], [-2.18, -4.07, 20.18], [2.72, -9.1, 19.26], [-5.42, -7.45, 31.57], [-0.54, -12.49, 30.67], [1.08, -2.39, 28.72], [-0.54, -0.71, 27.73], [-3.8, -9.12, 25.85], [-5.42, -7.44, 24.89], [-3.8, -7.45, 22.97], [-5.42, -5.75, 22.01], [-5.41, -7.45, 20.15], [-0.56, -12.5, 19.27], [4.34, -7.45, 31.57], [2.71, -5.76, 30.67], [-2.17, -2.39, 28.72], [2.71, -7.44, 27.73], [-0.55, -2.39, 25.85], [4.33, -7.44, 24.89], [-0.54, -0.7, 22.98], [4.33, -5.74, 22.01], [4.32, -7.44, 20.17], [2.7, -5.78, 19.27], [1.09, -7.45, 31.57], [-0.54, -5.76, 30.67], [1.08, -9.12, 28.72], [-0.54, -7.44, 27.73], [2.7, -9.12, 25.85], [1.08, -7.44, 24.89], [2.69, -7.43, 22.98], [1.07, -5.75, 22.01], [1.05, -7.45, 20.15], [-0.56, -5.74, 19.28], [1.09, -10.81, 31.57], [-0.54, -9.13, 30.67], [-5.42, -5.76, 28.72], [-0.54, -10.8, 27.73], [-3.8, -5.76, 25.85], [1.08, -10.81, 24.89], [-3.8, -4.08, 22.98], [1.08, -9.13, 22.01], [1.07, -10.79, 20.09], [-0.56, -9.12, 19.14], [-2.17, -10.81, 31.57], [-3.79, -9.13, 30.67], [4.33, -5.76, 28.72], [2.71, -4.08, 27.73], [-0.55, -12.49, 25.85], [-2.17, -10.81, 24.89], [-0.55, -10.8, 22.97], [-2.18, -9.13, 21.99], [-2.18, -10.79, 20.06], [-3.8, -9.11, 19.14], [1.09, -4.08, 31.57], [-0.54, -2.4, 30.67], [1.08, -5.76, 28.72], [-0.54, -4.08, 27.73], [2.7, -5.76, 25.85], [1.08, -4.08, 24.89], [2.7, -4.07, 22.98], [1.08, -2.4, 22.01], [1.08, -4.06, 20.09], [-0.57, -2.38, 19.26], [-2.17, -7.45, 31.57], [-3.79, -5.76, 30.67], [-2.17, -9.12, 28.72], [-3.79, -7.44, 27.73], [-0.55, -9.12, 25.85], [-2.17, -7.44, 24.89], [-0.55, -7.45, 22.97], [-2.18, -5.77, 22.02], [-2.18, -7.45, 20.13], [-3.8, -5.74, 19.26]], "relaxed_positions_A": [[0.0, -5.44, 6.83], [-2.16, -3.55, 7.14], [0.01, -1.92, 7.21], [-2.17, -6.16, 8.56], [-2.16, -3.67, 9.94], [0.0, -1.83, 10.12], [4.34, -6.69, 10.33], [0.0, -4.19, 11.71], [-0.01, -1.68, 13.07], [-0.02, -6.59, 13.13], [-2.17, -4.52, 13.47], [4.33, -8.86, 14.98], [-0.29, -5.87, 15.77], [-2.17, -4.11, 17.38], [0.14, -2.92, 16.45], [-2.15, -7.14, 17.38], [4.34, -5.44, 6.83], [2.18, -3.55, 7.14], [-2.16, -8.65, 7.21], [2.17, -6.16, 8.56], [2.17, -3.67, 9.94], [-2.17, -8.56, 10.12], [-4.33, -6.69, 10.33], [-2.17, -10.92, 11.71], [-2.17, -8.42, 12.98], [4.34, -6.59, 13.28], [2.22, -4.77, 13.57], [-4.26, -8.97, 14.75], [4.33, -6.93, 17.0], [2.29, -4.77, 16.66], [-2.18, -9.74, 16.61], [1.15, -7.31, 17.48], [-4.33, -5.44, 6.83], [0.01, -10.28, 7.14], [2.18, -8.65, 7.21], [0.0, -12.89, 8.56], [0.0, -10.4, 9.94], [2.17, -8.56, 10.12], [0.0, -6.69, 10.33], [2.17, -10.92, 11.71], [2.18, -8.41, 13.07], [-4.31, -6.58, 13.15], [-0.05, -11.5, 13.57], [-0.07, -8.97, 14.75], [-4.04, -5.89, 15.8], [-0.13, -11.49, 16.67], [2.03, -9.64, 16.44], [-5.54, -7.3, 17.48], [-2.17, -4.04, 31.67], [2.71, -9.09, 30.77], [-2.17, -5.72, 28.83], [-3.79, -4.04, 27.84], [-0.55, -5.72, 25.96], [-2.18, -4.04, 25.0], [-0.54, -4.04, 23.08], [-2.18, -2.35, 22.15], [-2.18, -4.04, 20.29], [2.77, -9.06, 19.3], [-5.42, -7.41, 31.67], [-0.54, -12.46, 30.77], [1.08, -2.36, 28.83], [-0.54, -0.67, 27.84], [-3.8, -9.09, 25.96], [-5.43, -7.4, 25.0], [-3.81, -7.42, 23.08], [-5.42, -5.72, 22.09], [-5.41, -7.41, 20.24], [-0.56, -12.49, 19.31], [4.33, -7.41, 31.67], [2.71, -5.73, 30.77], [-2.17, -2.36, 28.83], [2.71, -7.4, 27.84], [-0.55, -2.36, 25.96], [4.33, -7.4, 25.0], [-0.54, -0.66, 23.08], [4.32, -5.7, 22.11], [4.33, -7.39, 20.26], [2.71, -5.77, 19.3], [1.08, -7.41, 31.67], [-0.54, -5.73, 30.77], [1.08, -9.09, 28.83], [-0.54, -7.4, 27.84], [2.7, -9.09, 25.96], [1.07, -7.4, 25.0], [2.69, -7.39, 23.08], [1.07, -5.71, 22.09], [1.06, -7.41, 20.24], [-0.6, -5.72, 19.33], [1.08, -10.77, 31.67], [-0.54, -9.09, 30.77], [-5.42, -5.72, 28.83], [-0.54, -10.77, 27.84], [-3.8, -5.72, 25.96], [1.07, -10.77, 25.0], [-3.81, -4.04, 23.08], [1.08, -9.09, 22.09], [1.07, -10.75, 20.14], [-0.58, -9.06, 19.22], [-2.17, -10.77, 31.67], [-3.79, -9.09, 30.77], [4.33, -5.72, 28.83], [2.71, -4.04, 27.84], [-0.55, -12.45, 25.96], [-2.18, -10.77, 25.0], [-0.55, -10.77, 23.07], [-2.18, -9.1, 22.1], [-2.18, -10.76, 20.14], [-3.78, -9.05, 19.22], [1.08, -4.04, 31.67], [-0.54, -2.36, 30.77], [1.08, -5.72, 28.83], [-0.54, -4.04, 27.84], [2.7, -5.72, 25.96], [1.07, -4.04, 25.0], [2.69, -4.04, 23.07], [1.07, -2.36, 22.09], [1.09, -4.02, 20.14], [-0.62, -2.33, 19.31], [-2.17, -7.41, 31.67], [-3.79, -5.73, 30.77], [-2.17, -9.09, 28.83], [-3.79, -7.4, 27.84], [-0.55, -9.09, 25.96], [-2.18, -7.4, 25.0], [-0.55, -7.42, 23.08], [-2.18, -5.74, 22.14], [-2.18, -7.42, 20.27], [-3.75, -5.72, 19.32]], "largest_force_eV_per_A": 0.037}, "notes_on_the_results": {"warnings": ["The joined cell has rearranged, moving an atom of Au in AuSn by 1.3 Å, and another search could end elsewhere.", "Alone, the slab of NbP has rearranged, moving an atom of Nb by 2.0 Å. Its bare levels are that slab's, and the work is measured against it.", "The new slab is one more start, and not a search of the face's reconstructions, and the second joined cell is one more placing. A lower joined cell would have a higher work, and could have another line-up and dipole. The comparison with measurements had each search's own bare slabs and joined cell, so it doesn't test a work that is found this way.", "The pairs of endings were ranked before this one was started again, and another could come first if it were too. The standard errors don't allow for that.", "Only the first pair of endings was started again, so the others' values aren't given.", "Another pair of endings tied with the first, in that ranking or in the potential's alone."], "why_null": "Values of bare_work_function_eV, contact_potential_eV and other_endings that aren't known to be sound are left out."}, "run_times": ["structure search with the learned potential PET-MAD and D3 (128 atoms): 221 s on 16 vCPUs (AMD EPYC).", "r²SCAN+rVV10 relaxation of a slab in our DFT code, 5 runs (48 to 128 atoms): 57 to 291 s each on 16 vCPUs (AMD EPYC).", "r²SCAN+rVV10 single point of a slab in our DFT code, 5 runs (48 to 128 atoms): 43 to 346 s each on 16 vCPUs (AMD EPYC).", "r²SCAN+rVV10 single point of a slab in our DFT code, 2 runs (128 atoms): 160 to 171 s each on 16 vCPUs (AMD EPYC).", "r²SCAN+rVV10 single point of a slab in our DFT code, 3 runs (48 to 80 atoms): 41 to 147 s each on 8 vCPUs (AMD EPYC, Intel Xeon).", "r²SCAN+rVV10 relaxation of a slab in our DFT code (80 atoms): 112 s on 8 vCPUs (AMD EPYC).", "search of a film's placings with the learned potential PET-MAD and D3 (128 atoms): 87 s on 16 vCPUs (AMD EPYC).", "r²SCAN+rVV10 relaxation of a slab in our DFT code (128 atoms): 371 s on 16 vCPUs (Intel Xeon)."]}